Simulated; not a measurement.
{"formula": "SrCaGa4", "space_group": "Imm2", "property": "electric field gradients and quadrupole couplings", "method": {"name": "r²SCAN", "program": "dft", "known_error": "In our tests on 74 crystals, 83 quadrupole couplings of various elements lay typically 10% from the measured ones, and within 25% four times in five, though small ones can be far off."}, "notes": ["The gradients are for atoms at rest. Vzz is the tensor's principal value of largest size. A coupling is the size of eQVzz/h, for the isotope's tabulated quadrupole moment Q (Stone, IAEA, INDC(NDS)-0833, 2021). A site's number counts its element's sites in the structure's order."], "caution": "Some of these results are doubtful; see the notes after them.", "values": {"sites": {"Sr": {"Vzz_1e21_V_per_m2": 3.4, "asymmetry": 0.13, "isotope": "87Sr", "quadrupole_coupling_size_MHz": 25.1, "highest_NQR_line_MHz": 4.18}, "Ca": {"Vzz_1e21_V_per_m2": 0.8, "asymmetry": 0.15, "isotope": "43Ca", "quadrupole_coupling_size_MHz": 0.789, "highest_NQR_line_MHz": 0.169}, "Ga1": {"Vzz_1e21_V_per_m2": 0.97, "asymmetry": 0.58, "Vzz_axis": "towards a neighbouring Ga", "isotope": "69Ga", "quadrupole_coupling_size_MHz": 4.02, "highest_NQR_line_MHz": 2.12}, "Ga2": {"Vzz_1e21_V_per_m2": -2.25, "asymmetry": 0.04, "Vzz_axis": "at 28° to its shortest bond (to Ga)", "isotope": "69Ga", "quadrupole_coupling_size_MHz": 9.31, "highest_NQR_line_MHz": 4.66}}}, "structure": {"cell": {"a": 4.622, "b": 7.594, "c": 7.6}, "sites": [["Sr", "2a", 0, 0, 0], ["Ca", "2b", 0, 0.5, 0.0906], ["Ga", "4d", 0, 0.1839, 0.3951], ["Ga", "4d", 0, 0.318, 0.7154]], "relaxed_in": "r²SCAN", "starting_structure": "a calculated one from the Alexandria database"}, "ground_state": {"method": "r²SCAN", "program": "dft", "energy_above_hull_meV_per_atom": 43, "magnetic_order": "none"}, "notes_on_the_results": {"notes": ["By Löwdin's projections, Ga1's p orbital along the axis of Vzz holds 0.73 electrons, and the two across it 0.76 each on average; Ga2's p orbital along the axis of Vzz holds 0.77 electrons, and the two across it 0.72 each on average. These counts move charge from anions to cations, so they compare only between sites with like neighbours, and to about 0.03 electron. In our tests an imbalance of under 0.2 electron followed the gradient poorly.", "At Sr and Ca, a coarser mesh of k-points may change the gradient by up to a quarter, or by 0.04 × 10²¹ V/m² where it is small."]}, "run_times": {"this_property": ["r²SCAN single point with electric field gradients (6 atoms, 2,916 k-points): 24 s on 16 vCPUs (AMD EPYC).", "r²SCAN single point with electric field gradients (6 atoms, 1,372 k-points): 31 s on 4 vCPUs (AMD EPYC).", "r²SCAN single point (6 atoms, 768 k-points): 23 s on 4 vCPUs (AMD EPYC).", "Together these used 10 vCPU-minutes."]}}